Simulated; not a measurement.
{"formula": "TiTaMnRu", "space_group": "F-43m", "property": "Mössbauer parameters", "of": {"nucleus": "99Ru"}, "method": {"name": "r²SCAN", "program": "dft", "known_error": "In our tests its isomer shifts missed 11 measured ones by 0.06 mm/s on average, of a range of 1.9."}, "notes": ["The parameters are for atoms at rest. Velocities are for the γ ray of 89.4 keV.", "The isomer shift is against Ru metal, from the density at the nucleus by a straight line that is fitted to the measured shifts of 11 sites. Four of those are complex ions, which we calculated in salts of our own choice.", "The values leave out spin–orbit coupling."], "values": {"sites": {"Ru": {"isomer_shift_mm_per_s": 0.18, "quadrupole_coupling_mm_per_s": 0}}}, "structure": {"cell": {"a": 6.126}, "sites": [["Ti", "4a", 0, 0, 0], ["Ta", "4b", 0.5, 0.5, 0.5], ["Mn", "4c", 0.25, 0.25, 0.25], ["Ru", "4d", 0.75, 0.75, 0.75]], "relaxed_in": "r²SCAN", "starting_structure": "a calculated one from the Alexandria database"}, "ground_state": {"method": "r²SCAN", "program": "dft", "energy_above_hull_meV_per_atom": 57, "magnetic_order": "none"}, "notes_on_the_results": {"notes": ["By Löwdin's projections, Ru's d orbitals hold 7.36 electrons. These counts move charge from anions to cations, so they compare only between sites with like neighbours, and to about 0.03 electron."]}, "run_times": {"this_property": ["r²SCAN single point with electric field gradients, 2 runs (4 atoms): 14 s (19×19×19 k-mesh) and 30 s (26×26×26 k-mesh) on 4 vCPUs (AMD EPYC).", "r²SCAN single point (4 atoms, 15×15×15 k-mesh): 12 s on 4 vCPUs (AMD EPYC).", "Together these used 3.7 vCPU-minutes."]}}